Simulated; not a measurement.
{"formula": "Cu2Al2Te3Se", "space_group": "C2", "property": "point defect", "of": {"defect": "interstitial H"}, "method": {"name": "HSE06 supercell at one k-point, with the atoms held where r²SCAN+rVV10 left them after a search in PBEsol, and corrected for its size", "program": "VASP 6.6.1, with our DFT code for the band gap and the permittivities, and pydefect 0.10.1 for the correction", "known_error": "Hydrogen's levels were 0.09 eV from measured ones on average in eight semiconductors."}, "notes": ["Charges from +1 to −1 were calculated, in a supercell of 48 atoms whose images lie 11.0 Å apart. There, at one mean-value k-point, away from Γ, VASP relaxed twelve defect structures with PBEsol, and then, with r²SCAN+rVV10, the best at each charge that the defect held. A relaxation stops, often at its first step in the second functional, once it is predicted to gain under 4 meV more in the first or 8 meV in the second, and that gain is counted. One that runs out of steps may have up to 50 meV left. The size correction (after Kumagai and Oba) uses a static permittivity of 9.7 to 10.1 by axis.", "Only its likeliest places were calculated, so a lower one may have been missed. Only the nearest neighbours are listed, so longer bonds may be left out.", "The remaining notes are on the crystal's structure and ground state.", "r²SCAN+rVV10 puts Cu's and Ag's filled d levels too high, so such a compound's gap is typically 0.6 to 1.1 eV too narrow, and can close."], "structure": {"cell": {"a": 13.076, "b": 5.901, "c": 5.909, "beta": 116.39}, "sites": [["Cu", "4c", 0.1195, 0, 0.8569], ["Al", "4c", 0.1204, 0.474, 0.3827], ["Te", "2a", 0, 0.7421, 0], ["Te", "4c", 0.2498, 0.7359, 0.7594], ["Se", "2b", 0, 0.236, 0.5]], "relaxed_in": "r²SCAN+rVV10", "starting_structure": "a calculated one from the Open Quantum Materials Database"}, "values": {"host_band_gap_eV": 2.05, "stable_charges": [1, -1], "transition_levels": [{"charges": "+1/-1", "above_valence_band_eV": 0.54, "below_conduction_band_eV": 1.5}]}, "ground_state": {"method": "r²SCAN+rVV10", "program": "our DFT code", "energy_above_hull_meV_per_atom": 13, "magnetic_order": "none"}, "notes_on_the_results": {"notes": ["VASP then ran HSE06 on three of the defect's structures and on the perfect cell, with the atoms held. Those are the states that were stable in r²SCAN or might become so, and the hybrid hasn't tested any other charge. The valence-band top is the perfect cell's highest level, moved by r²SCAN's step from its k-point to the true top, and the gap of 2.0 eV is HSE06's by our DFT code. These values leave out spin–orbit coupling, which narrows the ground state's gap by 0.10 eV.", "As the Fermi level rises through the gap, the defect's charge goes from +1 to −1. (+1/−1) lies 0.54 eV above the valence-band top and 1.50 eV below the conduction-band bottom. It takes more than one electron at once (negative U), and there the charge 0 lies 0.43 eV higher.", "Counting from the valence-band top, the study from r²SCAN+rVV10's energies, in the same gap, has (+1/−1) at 0.60 eV.", "At a charge of +1, it has 1 Cu at 1.60 Å and 1 Te at 1.76 Å. At a charge of −1, it has 2 Al at 1.80 Å."]}, "run_times": {"this_property": ["Our DFT code, r²SCAN single point, 2 runs (8 atoms): 12 s (48 k-points) and 21 s (200 k-points) on 4 vCPUs (AMD EPYC).", "Our DFT code, r²SCAN single point with band energies, 3 runs (8 atoms): from 11 s (48 k-points, bands at 20 k-points) to 24 s (48 k-points, bands at 106 k-points) on 4 vCPUs (AMD EPYC), summing to 57 s.", "Our DFT code, HSE06 single point with band energies (8 atoms, 75 k-points, bands at 3 k-points): 2.0 min on 16 vCPUs (AMD EPYC).", "Our DFT code, r²SCAN DFPT Γ-point phonons, permittivity and Born charges with their ground state (8 atoms, 128 k-points, further k-points of its own for the field's response): 1.7 min on 16 vCPUs (AMD EPYC).", "pydefect, finite-size charge corrections, 14 runs: 2 to 3 s each on 4 vCPUs, summing to 38 s.", "Its runs, timed or not, include those on the perfect crystal, and the semilocal search for the defect's structures."]}}